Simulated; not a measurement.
{"formula": "Ti2Ni2Pt", "space_group": "P4/mbm", "property": "Bader charges", "method": {"name": "r²SCAN, with Bader's analysis of the density", "program": "our DFT code", "known_error": "In our tests on over 100 crystals, our DFT code's and VASP's mean charges of an element differed by 0.01 e in the median, and by about 0.3 e at most, in perchlorates, where our DFT code's match a calculation with all the electrons."}, "notes": ["A Bader charge is not an oxidation state: in a salt it's usually smaller, and in an alloy it also counts how the atoms share the space.", "Our own script averages the atoms' charges, and gives any maximum of the density on a bond between two like atoms of a non-metal or metalloid to those atoms.", "Electrons between the atoms, as in an electride, count as an atom's unless the density has a maximum there.", "The values leave out spin–orbit coupling."], "structure": {"cell": {"a": 6.779, "c": 2.911}, "sites": [["Ti", "4g", 0.1749, 0.6749, 0], ["Ni", "4h", 0.3746, 0.8746, 0.5], ["Pt", "2b", 0, 0, 0.5]], "relaxed_in": "r²SCAN", "starting_structure": "a calculated one from the Alexandria database"}, "values": {"mean_charges_e": {"Ti": 1.48, "Ni": -0.89, "Pt": -1.19}, "mean_basin_volumes_Å3": {"Ti": 9.2, "Ni": 13.8, "Pt": 20.8}}, "ground_state": {"method": "r²SCAN", "program": "our DFT code", "energy_above_hull_meV_per_atom": 18, "magnetic_order": "none"}, "run_times": {"this_property": ["Our DFT code, r²SCAN single point with Bader charges (10 atoms, 648 k-points): 25 s on 4 vCPUs (AMD EPYC)."]}}